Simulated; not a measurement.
{"material": "amorphous Al₅₄B₄₆ oxide", "family": "silicate glasses and oxynitrides", "design": {"base": "Al", "second": "B", "second_percent": 46, "third": null, "third_percent": 0, "fourth": null, "fourth_percent": 0, "nitrogen": 0}, "nominal_atomic_percent": {"Al": 21.6, "B": 18.4, "O": 60.0}, "method": "The learned potential PET-MAD-S 1.6 cooled 6 melts of about 100 atoms (starting temperature 3200 to 3500 K) at 89 to 97 K/ps, with its pressure corrected to DFT's, to 45% of their starting temperature, and then to 300 K in a few ps. r²SCAN+rVV10 then relaxed each glass's atoms and volume at 0 K. Springs kept the hot anions from pairing. So fast a quench leaves more disorder than a real glass has, and the composition may really crystallise or unmix. VASP then calculated the cells in r²SCAN+rVV10 at one k-point, without spin. A cell counts as relaxed if no force is over 0.15 eV/Å. A learned potential proposes how the ions follow a strain or a field, and directions in which it slides are pinned. That can leave one cell's modulus a fifth too high. The moduli are Voigt's averages, an upper bound. Neighbours are counted within 1.32 times the cation's usual distance to its three nearest anions, and their means are over the cations. The mean bond length averages each kind of bond's median. The formation energy is from the elements' crystals and molecules, whose runs had their own cutoff and k-meshes, with no correction. The electrons' responses are plain r²SCAN's. The spectrum is of independent electrons on a finer mesh, with the empty bands raised by HSE06's shift. Tauc's line is fitted where α is 30,000 to 200,000 per cm, and no gap is given where it ends well below the cells' lowest transitions. The index is at 633 nm, from ε∞ in a finite field, with that spectrum's dispersion.", "check_against_measurements": {"summary": "Against measurements on dense films and bulk glasses of oxides and oxynitrides, this method's mean error, and its root-mean-square error in a change, were: density 1% low and 5% (45 cases); Young's modulus 18% low and 21% (29 cases); index 1% high and 3% (34 cases); dielectric constant κ 3% low and 37% (76 cases); Tauc gap 13% low and 23% (31 cases, and 1 with no value). Over amorphous materials of all sorts, they were 1% high and 2% for 50 bond lengths, and 1% high and 13% for 53 coordination numbers. No formation energy or thermal conductivity was compared.", "properties": {"density": {"bar": "met", "least_change_taken_as_resolved": "12%"}, "Young's modulus": {"bar": "missed, with an error in a change of 21% (23% among films), against a bar of 11% and 64% for predicting no change", "least_change_taken_as_resolved": "26%"}, "refractive index": {"bar": "missed, with an error in a change of 4.1% among films, against a bar of 3.5% and 19% for predicting no change", "least_change_taken_as_resolved": "7%"}, "dielectric constant κ": {"bar": "missed, with an error in a change of 37% (45% among films), against a bar of 15% and 90% for predicting no change", "least_change_taken_as_resolved": "57%"}, "Tauc gap": {"bar": "missed, with an error in a change of 23%, against a bar of 9% and 39% for predicting no change", "least_change_taken_as_resolved": "26%"}, "mean bond length": {"bar": "missed, with an error in a change of 2.7% among films, against a bar of 2% and 22% for predicting no change", "least_change_taken_as_resolved": "4%"}, "mean coordination number": {"bar": "missed, with an error in a change of 13% (15% among films), against a bar of 10% and 69% for predicting no change", "least_change_taken_as_resolved": "17%"}}}, "density_g_per_cm3": {"mean": 2.578, "standard_error": 0.057, "cells": 6}, "youngs_modulus_gpa": {"mean": 93.94, "standard_error": 6.818, "cells": 6}, "refractive_index": {"mean": 1.57, "standard_error": 0.01, "cells": 4}, "static_dielectric_constant": {"mean": 6.324, "standard_error": 0.603, "cells": 4}, "tauc_gap_ev": {"mean": 6.491, "standard_error": 0.039, "cells": 4}, "mean_coordination": {"mean": 3.904, "standard_error": 0.051, "cells": 6}, "mean_bond_length_angstrom": {"mean": 1.653, "standard_error": 0.008, "cells": 6}, "formation_energy_ev_per_atom": {"mean": -2.884, "standard_error": 0.005, "cells": 6}, "reuss_lower_bound_on_youngs_modulus_gpa": 74.787, "neighbours": {"Al": {"O": {"number": 4.569, "median_distance_angstrom": 1.81}}, "B": {"O": {"number": 3.118, "median_distance_angstrom": 1.379}}, "O": {"Al": {"number": 1.65, "median_distance_angstrom": 1.81}, "B": {"number": 0.953, "median_distance_angstrom": 1.379}}}, "spectrum": {"note": "Near and below the gap it includes the defect states that so fast a quench leaves.", "photon_energy_ev": [5.5, 6.0, 6.5, 7.0, 7.5, 8.0, 8.5, 9.0, 9.5], "epsilon_2": [0.0, 0.004, 0.025, 0.072, 0.181, 0.356, 0.525, 0.913, 1.376]}, "notes_on_the_results": {"remarks": ["HSE06's highest filled and lowest empty levels at Γ, which may be a defect's, lie 5.73, 5.72, 6.14, 6.03 eV apart in the cells. It puts the six levels on each side of the gap 1.16 eV further apart, on average, than r²SCAN does.", "Tauc's line is fitted to the cells' mean r²SCAN spectrum of independent electrons, raised by that much, where α is 30,000 to 200,000 cm⁻¹. α first reaches 10,000 cm⁻¹ at 6.90 eV and 100,000 cm⁻¹ at 8.30 eV.", "The cells' own indices are 1.549, 1.574, 1.597, 1.559, and those cells' mean density is 2.512 g/cm³."]}, "run_times": ["melt and quench on the learned potential PET-MAD-S 1.6, 6 runs (100 atoms): 4,538 to 5,126 s each on 4 vCPUs (Intel Xeon).", "r²SCAN+rVV10 relaxation in VASP, 6 runs (100 atoms): 172 to 455 s each on 16 vCPUs (AMD EPYC, Intel Xeon).", "r²SCAN response to a field in VASP, 4 runs (100 atoms): 468 to 3,882 s each on 16 vCPUs (AMD EPYC, Intel Xeon).", "r²SCAN+rVV10 force constants in VASP, 4 runs (100 atoms): 500 to 660 s each on 16 vCPUs (AMD EPYC).", "r²SCAN+rVV10 elastic constants in VASP, 6 runs (100 atoms): 543 to 813 s each on 16 vCPUs (AMD EPYC, Intel Xeon).", "HSE06 levels in VASP, 4 runs (100 atoms): 81 to 133 s each on 16 vCPUs (AMD EPYC, Intel Xeon).", "r²SCAN optical spectrum in VASP, 4 runs (100 atoms): 264 to 329 s each on 16 vCPUs (AMD EPYC, Intel Xeon).", "r²SCAN response to a field in VASP (again, by damped steps, as the Born charges had missed their sum rule) (100 atoms): 1,441 s on 16 vCPUs (AMD EPYC)."]}